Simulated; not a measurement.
{"formula": "Mg2Ni2Zn", "space_group": "P4/mbm", "property": "Bader charges", "method": {"name": "r²SCAN, with Bader's analysis of the density", "program": "our DFT code", "known_error": "In our tests on over 100 crystals, our DFT code's and VASP's mean charges of an element differed by 0.01 e in the median, and by about 0.3 e at most, in perchlorates, where our DFT code's match a calculation with all the electrons."}, "notes": ["A Bader charge is not an oxidation state: in a salt it's usually smaller, and in an alloy it also counts how the atoms share the space.", "Our own script averages the atoms' charges, and gives any maximum of the density on a bond between two like atoms of a non-metal or metalloid to those atoms.", "Electrons between the atoms, as in an electride, count as an atom's unless the density has a maximum there."], "values": {"mean_charges_e": {"Mg": 1.55, "Ni": -1.34, "Zn": -0.41}, "mean_basin_volumes_Å3": {"Mg": 6.1, "Ni": 21.5, "Zn": 18.6}}, "structure": {"cell": {"a": 6.086, "c": 3.993}, "sites": [["Mg", "4g", 0.1695, 0.6695, 0], ["Ni", "4h", 0.3666, 0.8666, 0.5], ["Zn", "2b", 0, 0, 0.5]], "relaxed_in": "r²SCAN", "starting_structure": "a calculated one from the Alexandria database"}, "ground_state": {"method": "r²SCAN", "program": "our DFT code", "energy_above_hull_meV_per_atom": 73, "magnetic_order": "none"}, "run_times": {"this_property": ["Our DFT code, r²SCAN single point with Bader charges (10 atoms, 588 k-points): 17 s on 4 vCPUs (AMD EPYC)."]}}